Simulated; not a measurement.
{"formula": "Pb5SeS4", "space_group": "I4/mmm", "property": "effective masses", "method": {"name": "r²SCAN+rVV10 without spin–orbit coupling or phonons, as the bare bands' conductivity masses, averaged over each edge's carriers at 300 K", "program": "The DFT code and BoltzTraP2 26.3.1", "known_error": "In our tests on two lead chalcogenides, of whose gaps spin–orbit coupling takes much, masses without it were about four times the measured ones or more."}, "notes": ["A carrier's mass is the harmonic mean over directions.", "The distance to the next band is the least at one k-point, among the states within 0.1 eV of the edge.", "Coordinates of k are in the reciprocal axes of the conventional cell.", "The remaining notes are on the crystal's structure and ground state.", "The ground state's two gaps alone don't show whether spin–orbit coupling has inverted the bands.", "Without spin–orbit coupling, the gap in r²SCAN+rVV10 of a compound of Pb, Bi or Po can be far wider than the real one, as it is in PbTe and Bi₂Te₃.", "With spin–orbit coupling a gap in r²SCAN+rVV10 is usually too narrow, unless the bands are inverted, so it needn't be nearer the real one than the gap without."], "caution": "Some of these results are doubtful; see the notes after them.", "values": {"electron_mass_mₑ": 0.19, "electron_density_of_states_mass_mₑ": 0.44, "effective_density_of_conduction_states_at_300_K_per_cm3": 7.3e+18, "conduction_bottom_at": "zone-boundary point k = (0.5, 0, 0.5)", "distance_to_the_next_conduction_band_eV": 0.19, "hole_mass_mₑ": 0.17, "hole_masses_by_direction_mₑ": {"in the ab plane": 0.15, "along c": 0.23}, "hole_density_of_states_mass_mₑ": 0.42, "effective_density_of_valence_states_at_300_K_per_cm3": 6.8e+18, "valence_top_at": "zone-boundary point k = (0.5, 0, 0.5)", "distance_to_the_next_valence_band_eV": 0.2}, "structure": {"cell": {"a": 4.232, "c": 29.909}, "sites": [["Pb", "2a", 0, 0, 0], ["Pb", "4e", 0, 0, 0.2], ["Pb", "4e", 0, 0, 0.3978], ["Se", "2b", 0, 0, 0.5], ["S", "4e", 0, 0, 0.1007], ["S", "4e", 0, 0, 0.2993]], "relaxed_in": "r²SCAN+rVV10", "starting_structure": "a calculated one from the Alexandria database"}, "ground_state": {"method": "r²SCAN+rVV10", "program": "dft", "energy_above_hull_meV_per_atom": 6, "magnetic_order": "none"}, "notes_on_the_results": {"notes": ["Spin–orbit coupling, which is left out, takes much of HSE06's gap, so the real masses may be far from these, and even several times lighter.", "Spin–orbit coupling may invert these bands, which would make these masses false."]}, "run_times": {"this_property": ["r²SCAN+rVV10 single point with band energies (10 atoms, 128 k-points, bands at 30 k-points): 19 s on 4 vCPUs (Intel Xeon).", "r²SCAN+rVV10 single point with band energies, 5 runs (10 atoms, 128 k-points): from 14 s (bands at 75 k-points) to 44 s (bands at 320 k-points) on 16 vCPUs (Intel Xeon), summing to 2.0 min.", "BoltzTraP2, band interpolation and Boltzmann transport (10 atoms, 5 bands, 413 irreducible k-points): 8 s on 4 vCPUs (AMD EPYC).", "Together these used 34 vCPU-minutes."]}}